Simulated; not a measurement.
{"step": "MoOCl4* → MoOCl3* + Cl*", "covered_by": "Si*, 21 in the cell, or 16.9 a nm²", "face": "tetragonal MoSi₂(112)", "about": "Part of a network of reactions for the thermal atomic layer deposition of MoSi2 on itself. The slab was cut from the crystal at rev-vdW-DF2's lattice (a = 3.215, c = 7.867 Å), and is 8.3 Å thick, with its lowest 57% of atoms held and Si outermost. In rev-vdW-DF2 it had the lowest surface energy of 19 endings of 9 low-index faces that aren't polar, each in its smallest cell, at chemical potentials midway between those of the film's equilibria with its two neighbouring solids. In rev-vdW-DF2's tests of this slab with Cl, CO and an adatom, a finer k-mesh than the energies' moved an energy of adsorption by up to 0.02 eV (1.8%), a wider cell (where the site was the same) by 0.03 eV (2.3%), and more held layers by 0.09 eV (7.4%), where the percentages are of those energies' mean size. Its outer atoms shift off their symmetric places, in patterns that lie within 0.02 eV a cell of one another. The film is taken to be this form of the crystal, though it may grow in another, or be amorphous.", "method": "Plane-wave PAW DFT in our DFT code. rev-vdW-DF2 made the structures and vibrations, from starts that learned potentials proposed, and r²SCAN+rVV10, optB88-vdW and RPBE are single points on those structures. optB88-vdW is close kin to rev-vdW-DF2, so their agreement shows little. RPBE has no dispersion, so it binds large fragments too weakly, to the slab and to each other. A star marks what is adsorbed. Energies are electronic, with no zero-point energy unless they say so. PET-MAD ran with D3 dispersion. The slab is Mo24Si60, with its lowest 48 atoms held, in a cell of 1.24 nm² by 27.5 Å, with a dipole correction. Its k-mesh is 2×2 shifted for structures and 3×3 for energies, which are extrapolated from a Gaussian smearing of 0.2 eV. Each energy had a search for lower electronic states. rev-vdW-DF2's also tested for a magnet, and the other methods have spin only where it found one. In a bond or a structure the slab's atoms are marked (s) and the layer's (l), and z is from the slab's highest atom under the layer alone. Atoms count as bonded within 1.22 times the sum of their covalent radii plus 0.1 Å, and hollows of different stacking aren't told apart. Wavenumbers are with the slab held still, so by the reduced mass the stretch of a bond to one of its atoms is too low, by up to about half where that atom is much the lighter. The layer is held still too, so the stretch of a heavy atom's bond to one of its light atoms can be several times too low. The layer serves as the surface. Its atoms stay near their places in the lowest arrangement found in which all touch the slab, and none of the slab's moves by over about 1.8 Å. Each energy is taken against that layer alone. Whatever the equation names is added to the whole layer. Whether such a layer would form, or last at a process's temperature, isn't tested here. Each reactant and product is at its lowest found, in a cell of its own with the whole layer.", "the_layer_alone_in_rev-vdW-DF2": {"copies_by_their_bonds": {"Si to 1 Si": 10, "Si to 1 Mo and 2 Si": 5, "Si to 1 Mo and 3 Si": 2, "no bond to the slab": 2, "Si to 1 Mo and 1 Si": 1, "Si to 1 Mo and 4 Si": 1}, "contacts_of_bonding_length_between_copies": {"Si–Si": 33}, "it_rebuilds_the_face": "It moves atoms of the slab by up to about 1.6 Å."}, "search": "The learned potential PET-MAD began 18 scans and 40 guesses with the bonds half made, and refined the lowest. DFT tried 2 of its lowest paths, and a lower one may exist. Moves between sites are taken to be faster than the step.", "known_errors": ["Against 15 barriers of small molecules on Ru, Rh, Ir and NiAl, derived from measurements (three are those of functionals that match molecular beams, one of them RPBE), the mean absolute error was 0.41 eV (46% of the mean size) in rev-vdW-DF2, 0.50 (55%) in r²SCAN+rVV10, 0.35 (39%) in optB88-vdW and 0.16 (18%) in RPBE. On average rev-vdW-DF2 put the 7 from the gas 0.56 eV (77%) too low, the 5 splittings on the surface 0.29 eV (31%) too low and the 3 recombinations 0.28 eV (22%) too high. In rev-vdW-DF2, 29 differences between them of over 0.2 eV (0.87 on average) were 58% off, and 86% had the right sign. So rev-vdW-DF2 missed our pass mark (0.2 eV and 25%, with differences under 50% off and 85% right in sign). RPBE met it. Trends between faces are barely tested. No measured case had a halogen, a precursor or a large ligand, or was on Mo or a silicide.", "In all 26 whole reactions that were checked against tabulated enthalpies (of metal halides, carbonyls and RuO₄), all four methods put the way from the gaseous precursor to the film too far uphill, by a mean 1.6 to 1.9 eV a molecule (47% to 57% of the mean size). Their spread doesn't show this error, and how it's shared among the steps is unknown.", "That check is of clean faces. Among spectators only two values were checked, water's binding among O on Ru and CO's barrier to burning among O on Rh (with 0.44 of a layer, against the measured 0.5), and the mean absolute error was 0.18 eV (20% of the mean size) in rev-vdW-DF2, 0.33 (37%) in r²SCAN+rVV10, 0.18 (21%) in optB88-vdW and 0.27 (30%) in RPBE. These are too few for a pass.", "A lower arrangement may exist. A fragment that is no step's reactant has seldom had such a start.", "Of 161 random states and tops on covered faces, a search twice as long from another seed found one lower by over 0.1 eV for 29 (18%), by 1.12 eV at most, and only a higher one for 25. It found one for 1 of the 2 that had none.", "In 14 random cases with no spin in the narrower cells, VASP's r²SCAN+rVV10 gave the saddles' heights over their two ends within 0.008 eV of this program's on average (1.0% of their mean size), and 0.04 eV at worst."], "outcome": "The top is a saddle that was converged on DFT's forces, with a negative curvature along its mode. DFT relaxations from its two sides gave the structures before and after it. Those could stop at 0.05 eV/Å, so either may be a shelf and no true minimum. The saddle's mode hardly changes the reacting Mo–Cl distance, so it's mainly another motion, such as a turn, a slide or an approach to the slab.", "top_above_the_reactants_eV": {"covered": {"rev-vdW-DF2": 0.49, "r²SCAN+rVV10": 0.63, "optB88-vdW": 0.27, "RPBE": -0.03, "range": "0.66 eV, 186% of their mean size (0.36 eV without RPBE)"}, "clean": {"rev-vdW-DF2": 0.19, "r²SCAN+rVV10": 0.17, "optB88-vdW": 0.18, "RPBE": 0.07}}, "top_above_the_free_molecule_eV": {"covered": {"rev-vdW-DF2": -2.39, "r²SCAN+rVV10": -2.77, "optB88-vdW": -2.67, "RPBE": -0.99, "range": "1.78 eV, 81% of their mean size (0.38 eV without RPBE)", "signs": "agree"}, "clean": {"rev-vdW-DF2": -2.72, "r²SCAN+rVV10": -3.1, "optB88-vdW": -2.79, "RPBE": -1.48}}, "rise_of_the_top_from_the_clean_face_eV": {"rev-vdW-DF2": 0.33, "r²SCAN+rVV10": 0.32, "optB88-vdW": 0.11, "RPBE": 0.48, "range": "0.37 eV, 119% of their mean size (0.22 eV without RPBE)", "signs": "agree"}, "rates": {"about": "By transition-state theory, at kT/h over the highest in free energy of the top and the two sides, with no tunnelling, diffusion or count of equivalent paths. Where two fragments meet, a constant is per site, and is to be multiplied by both coverages. The adsorbate's atoms vibrate harmonically on a rigid slab, with imaginary modes and those under 50 cm⁻¹ raised to that, which understates the entropy of what is loosely bound. They leave out the layer's own vibrations and the entropy of its arrangements. The products apart have no energy here, so no rise to them is counted.", "°C": [200, 300, 400], "forward": {"rev-vdW-DF2_zero_point_change_to_the_top_eV": -0.02, "rev-vdW-DF2_prefactor_over_the_top_at_300_°C_per_s": "3.6e+13", "log10_rate_constant_per_s": {"rev-vdW-DF2": [8.5, 9.4, 10.0], "r²SCAN+rVV10": [6.9, 8.1, 9.0], "optB88-vdW": [10.8, 11.3, 11.6], "RPBE": [13.0, 13.1, 13.1], "range": [6.1, 5.0, 4.1], "range_without_RPBE": [3.9, 3.2, 2.6]}}, "from_the_gas": {"about": "Of an ideal gas that is trapped at every collision, and then either leaves or takes this step, on 15 sites a nm².", "collisions_per_site_and_s_at_10_Pa": [5100.0, 4600.0, 4300.0], "log10_chance_per_collision": {"rev-vdW-DF2": [0.0, 0.0, 0.0], "r²SCAN+rVV10": [0.0, 0.0, 0.0], "optB88-vdW": [0.0, 0.0, 0.0], "RPBE": [0.0, 0.0, 0.0], "range": [0.0, 0.0, 0.0], "range_without_RPBE": [0.0, 0.0, 0.0]}}}, "in_rev-vdW-DF2": {"apart": {"MoOCl4*": "Mo to 4 Si; Cl to 1 Si (×3); O to 2 Si", "Cl*": "Cl to 1 Si"}, "along_the_path": {"before": {"eV_against_the_top_on_the_structures_mesh": -0.19, "parting_Mo1–Cl3_Å": 2.61, "bonded": "Mo to 1 Si; Cl to 1 Si; O to 1 Si"}, "top": {"eV_against_the_top_on_the_structures_mesh": 0.0, "parting_Mo1–Cl3_Å": 3.98, "bonded": "Mo to 1 Si; Cl to 1 Si; O to 1 Si"}, "after": {"eV_against_the_top_on_the_structures_mesh": -0.08, "parting_Mo1–Cl3_Å": 4.06, "bonded": "Mo to 1 Si; Cl to 1 Si; O to 1 Si"}}, "at_the_top": {"bonds_to_the_slab_Å": {"Mo1–Si(l)": [2.52], "Cl3–Si(l)": [2.1], "O6–Si(l)": [1.7]}, "own_bonds_Å": {"Mo1–Cl2": 2.28, "Mo1–Cl4": 2.34, "Mo1–Cl5": 2.39, "Mo1–O6": 1.84}, "bader_charge_e": -1.9, "bader_charges_e": {"Mo1": 1.62, "Cl2": -0.46, "Cl3": -0.72, "Cl4": -0.54, "Cl5": -0.55, "O6": -1.25}, "work_function_eV": {"the_layer_alone": 4.61, "with_it": 5.42}, "moment_of_the_cell_μB": 1.34, "wavenumbers_cm-1": "18 46 48 52 65 89 95 119 137 156 164 239 279 317 320 374 414 639", "structure_Å": "Mo1 0.00 0.00 4.19; Cl2 0.48 -0.76 6.29; Cl3 1.57 -3.61 4.76; Cl4 1.57 1.72 4.42; Cl5 -1.32 -1.96 3.83; O6 -1.34 1.00 3.41; Si(l) 1.12 -0.82 2.09; Si(l) 1.70 -3.09 2.73; Si(l) -1.92 1.13 1.81"}}, "notes": ["Where a top lies below the reactants or the products, the barrier is only the rise to the higher of those."], "doubts": ["Some of these results are doubtful; see the notes after them."], "notes_on_the_results": {"doubts": ["MoOCl4* moves distant atoms of the slab or the layer by up to 0.76 Å, so its energy may include a change of the face itself.", "MoOCl4* on the clean face moves distant atoms of the slab by up to 0.46 Å, so its energy may include a change of the face itself.", "On PET-MAD 17 of 64 starts of MoOCl4* on the clean face broke up, so it may split as it lands. Its state is only the lowest that stayed whole.", "Cl* moves distant atoms of the slab or the layer by up to 0.56 Å, so its energy may include a change of the face itself.", "On a rigid slab the saddle has no imaginary mode, so its lowest one is left out of the rates.", "The top moves distant atoms of the slab or the layer by up to 0.72 Å, so its energy may include a change of the face itself.", "The top is taken against the reactant's rearranged layer too.", "The clean face's top moves distant atoms of the slab by up to 0.42 Å, so its energy may include a change of the face itself."]}, "run_times": ["a search for a fragment's layers with the learned potential PET-MAD (113 atoms): 2,237 s on 16 vCPUs (AMD EPYC).", "anneals by molecular dynamics, and relaxations with a learned potential, and not DFT (105 atoms): 147 s on one shared H100.", "relaxations with a learned potential, and not DFT (105 atoms): 1 s on one shared H100.", "rev-vdW-DF2 relaxation of a slab in our DFT code, 5 runs (105 atoms): 83 to 239 s each on 16 vCPUs (AMD EPYC, Intel Xeon).", "rev-vdW-DF2 single point on a slab in our DFT code, with a search for lower electronic states, 5 runs (105 atoms): 18 to 770 s each on 16 vCPUs (AMD EPYC, Intel Xeon).", "a search for a fragment's poses with the learned potential PET-MAD (111 atoms): 1,326 s on 16 vCPUs (Intel Xeon).", "a search for a step's saddles with the learned potential PET-MAD (111 atoms): 1,908 s on 16 vCPUs (Intel Xeon).", "rev-vdW-DF2 search for a saddle and its ends in our DFT code, with the learned potential PET-MAD choosing the steps (111 atoms): 1,254 s on 16 vCPUs (AMD EPYC).", "r²SCAN+rVV10 single point on a slab in our DFT code, with a search for lower electronic states, 2 runs (105 atoms): 304 to 306 s each on 16 vCPUs (Intel Xeon).", "optB88-vdW single point on a slab in our DFT code, with a search for lower electronic states, 2 runs (105 atoms): 37 to 67 s each on 16 vCPUs (AMD EPYC, Intel Xeon).", "RPBE single point on a slab in our DFT code, with a search for lower electronic states, 2 runs (105 atoms): 45 to 101 s each on 16 vCPUs (Intel Xeon).", "rev-vdW-DF2 single point on a slab in our DFT code, with a search for lower electronic states (111 atoms): 520 s on 32 vCPUs (Intel Xeon).", "r²SCAN+rVV10 single point on a slab in our DFT code, with a search for lower electronic states (111 atoms): 1,075 s on 32 vCPUs (Intel Xeon).", "optB88-vdW single point on a slab in our DFT code, with a search for lower electronic states (111 atoms): 165 s on 32 vCPUs (AMD EPYC).", "RPBE single point on a slab in our DFT code, with a search for lower electronic states (111 atoms): 134 s on 32 vCPUs (AMD EPYC).", "rev-vdW-DF2 force constants of an adsorbate by finite differences in our DFT code (111 atoms): 832 s on 16 vCPUs (AMD EPYC)."]}